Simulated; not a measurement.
{"formula": "La2Sn2O7", "space_group": "Fd-3m", "property": "elastic stiffness", "method": {"name": "r²SCAN, from the stresses under strains of about 1% with the atoms relaxed, at 0 K", "program": "dft", "known_error": "In our tests of r²SCAN on semiconductors and insulators without moments, the bulk modulus was typically 6% from the measured one (167 crystals), and the shear modulus 4%, mostly too high (57)."}, "notes": ["The constants are the independent ones, in Voigt's notation.", "The first three moduli are a polycrystal's, as Hill's means of Reuss's and Voigt's bounds, and they give the sound speeds and the Debye temperature. The hydrostatic bulk modulus is a single crystal's, in the limit of zero pressure. The minimum conductivity is Cahill's estimate of what vibrations alone would carry in the same solid fully disordered, at high temperature, and isn't the crystal's.", "An elastically stable crystal can still have unstable vibrations.", "The values leave out spin–orbit coupling.", "The remaining notes are on the crystal's structure and ground state.", "The gap in r²SCAN is typically 20 to 30% too narrow, by our tests."], "structure": {"origin_choice": 2, "cell": {"a": 10.728}, "sites": [["La", "16c", 0, 0, 0], ["Sn", "16d", 0.5, 0.5, 0.5], ["O", "8a", 0.125, 0.125, 0.125], ["O", "48f", 0.4201, 0.125, 0.125]], "relaxed_in": "r²SCAN", "starting_structure": "a calculated one from the Materials Project"}, "values": {"bulk_modulus_GPa": 173, "shear_modulus_GPa": 85.6, "young_modulus_GPa": 221, "poisson_ratio": 0.29, "elastically_stable": true, "elastic_constants_GPa": {"C11": 278, "C12": 121, "C44": 90.8}, "density_g_per_cm3": 6.75, "hydrostatic_bulk_modulus_GPa": 173, "bulk_modulus_bounds_GPa": [173, 173], "shear_modulus_bounds_GPa": [85.4, 85.8], "universal_anisotropy_index": 0.02, "bulk_over_shear_modulus": 2.02, "young_moduli_along_x_y_z_GPa": [204, 204, 204], "linear_compressibilities_along_x_y_z_per_TPa": [1.93, 1.93, 1.93], "longitudinal_sound_speed_km_per_s": 6.52, "transverse_sound_speed_km_per_s": 3.56, "mean_sound_speed_km_per_s": 3.97, "debye_temperature_K": 490, "minimum_lattice_thermal_conductivity_W_per_m_K": 1.3}, "measured": ["The measured bulk modulus is 183 GPa, at room temperature, by x-ray diffraction under pressure, on a powder (Childs et al., 2018).", "Crystals usually soften as they warm, so a modulus that is measured at room temperature tends to lie below the true one at 0 K.", "Measured: bulk modulus 188.9 GPa (powder, ultrasonic resonance).", "Measured: bulk modulus 190 GPa (polycrystal, ultrasonic resonance)."], "ground_state": {"method": "r²SCAN", "program": "dft", "energy_above_hull_meV_per_atom": 0, "magnetic_order": "none"}, "run_times": {"this_property": ["r²SCAN relaxation in a fixed cell for the elastic constants, 2 runs (22 atoms, 4×4×4 k-mesh, 5 steps): 37 to 47 s each on 16 vCPUs (AMD EPYC)."]}}